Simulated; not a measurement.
{"material": "amorphous Ti₃₀Zr₂₈Si₂₆Nb₁₆ oxide", "family": "amorphous high-κ oxides", "design": {"base": "Zr", "second": "Ti", "second_percent": 30, "third": "Nb", "third_percent": 16, "fourth": "Si", "fourth_percent": 26, "nitrogen": 0}, "nominal_atomic_percent": {"Nb": 5.19, "O": 67.53, "Si": 8.44, "Ti": 9.74, "Zr": 9.09}, "method": "One cell of this glass, which learned potentials quenched from the melt and DFT then relaxed. One cell's values scatter about the glass's. Springs kept the hot anions from pairing. So fast a quench leaves more disorder than a real glass has, and the composition may really crystallise or unmix. VASP then calculated the cells in r²SCAN+rVV10 at one k-point, without spin. A cell counts as relaxed if no force is over 0.15 eV/Å. A learned potential proposes how the ions follow a strain or a field, and directions in which it slides are pinned. That can leave one cell's modulus a fifth too high. The moduli are Voigt's averages, an upper bound. Neighbours are counted within 1.32 times the cation's usual distance to its three nearest anions, and their means are over the cations. The mean bond length averages each kind of bond's median. The formation energy is from the elements' crystals and molecules, whose runs had their own cutoff and k-meshes, with no correction. The electrons' responses are plain r²SCAN's. The spectrum is of independent electrons on a finer mesh, with the empty bands raised by HSE06's shift. Tauc's line is fitted where α is 30,000 to 200,000 per cm, and no gap is given where it ends well below the cells' lowest transitions. The index is at 633 nm, from ε∞ in a finite field, with that spectrum's dispersion.", "check_against_measurements": {"summary": "Against measurements on dense films and bulk glasses of oxides and oxynitrides, this method's mean error, and its root-mean-square error in a change, were: density 1% low and 5% (45 cases); Young's modulus 18% low and 21% (29 cases); index 1% high and 3% (34 cases); dielectric constant κ 3% low and 37% (76 cases); Tauc gap 13% low and 23% (31 cases, and 1 with no value). Over amorphous materials of all sorts, they were 1% high and 2% for 50 bond lengths, and 1% high and 13% for 53 coordination numbers. No formation energy or thermal conductivity was compared.", "properties": {"density": {"bar": "met", "least_change_taken_as_resolved": "12%"}, "Young's modulus": {"bar": "missed, with an error in a change of 21% (23% among films), against a bar of 11% and 64% for predicting no change", "least_change_taken_as_resolved": "26%"}, "refractive index": {"bar": "missed, with an error in a change of 4.1% among films, against a bar of 3.5% and 19% for predicting no change", "least_change_taken_as_resolved": "7%"}, "dielectric constant κ": {"bar": "missed, with an error in a change of 37% (45% among films), against a bar of 15% and 90% for predicting no change", "least_change_taken_as_resolved": "57%"}, "Tauc gap": {"bar": "missed, with an error in a change of 23%, against a bar of 9% and 39% for predicting no change", "least_change_taken_as_resolved": "26%"}, "mean bond length": {"bar": "missed, with an error in a change of 2.7% among films, against a bar of 2% and 22% for predicting no change", "least_change_taken_as_resolved": "4%"}, "mean coordination number": {"bar": "missed, with an error in a change of 13% (15% among films), against a bar of 10% and 69% for predicting no change", "least_change_taken_as_resolved": "17%"}}}, "atoms_in_the_cell": {"Nb": 4, "O": 66, "Si": 9, "Ti": 10, "Zr": 9}, "density_g_per_cm3": 3.845, "youngs_modulus_gpa": 79.976, "mean_coordination": 5.25, "mean_bond_length_angstrom": 1.94, "formation_energy_ev_per_atom": -3.209, "static_dielectric_constant": 15.363, "refractive_index": 2.015, "tauc_gap_ev": 4.485, "bulk_modulus_gpa": 60.943, "shear_modulus_gpa": 31.209, "electronic_dielectric_constant": 3.901, "hse06_gap_between_levels_at_gamma_ev": 4.475, "failures": [], "structure_from_the_learned_potential": {"cubic_cell_side_angstrom": 10.883, "positions_angstrom": {"Nb": [[7.595, 8.502, 9.71], [7.996, 6.692, 4.424], [3.164, 0.684, 6.66], [9.133, 9.896, 2.974]], "O": [[2.164, 1.061, 1.309], [3.617, 5.076, 3.615], [10.099, 5.752, 0.761], [0.999, 3.37, 10.315], [9.347, 2.366, 0.258], [6.448, 2.375, 9.04], [2.776, 4.641, 1.093], [1.527, 9.441, 0.448], [8.786, 3.642, 8.43], [2.13, 9.708, 2.93], [9.917, 2.714, 4.657], [8.299, 4.931, 4.609], [8.632, 0.608, 8.508], [1.081, 4.524, 4.568], [5.967, 8.027, 8.649], [3.695, 4.945, 5.97], [8.517, 4.058, 2.135], [7.267, 4.024, 0.037], [1.163, 6.212, 10.167], [3.949, 8.624, 10.283], [2.291, 7.544, 8.283], [8.895, 7.924, 0.066], [8.632, 0.67, 3.733], [4.646, 6.882, 6.849], [4.435, 6.069, 9.494], [3.913, 3.59, 8.954], [3.112, 9.973, 7.673], [4.095, 0.167, 5.16], [4.914, 1.078, 7.611], [7.478, 6.829, 2.327], [1.263, 6.756, 1.911], [10.82, 9.509, 4.406], [2.799, 7.654, 4.41], [0.374, 2.477, 7.747], [0.334, 3.571, 1.951], [5.254, 8.606, 2.42], [1.468, 0.217, 5.883], [2.691, 2.627, 6.464], [6.668, 9.937, 6.909], [7.638, 1.897, 5.884], [7.123, 1.716, 1.43], [0.1, 9.134, 6.922], [4.78, 3.339, 1.904], [6.276, 7.526, 0.115], [5.049, 8.54, 5.182], [9.76, 0.433, 6.032], [10.834, 0.292, 1.956], [0.286, 0.903, 10.189], [10.434, 8.623, 2.154], [2.723, 1.383, 8.783], [4.678, 1.18, 0.09], [6.888, 10.154, 10.119], [4.988, 6.006, 1.606], [4.737, 0.296, 2.56], [6.007, 4.661, 7.628], [5.85, 6.52, 4.009], [7.441, 7.177, 6.127], [2.019, 4.938, 7.992], [10.761, 6.644, 7.864], [10.067, 6.549, 4.022], [2.979, 2.414, 3.594], [8.763, 8.47, 8.223], [0.192, 8.702, 9.428], [7.841, 9.932, 1.696], [7.773, 6.021, 9.497], [8.323, 8.677, 4.074]], "Si": [[1.431, 10.486, 1.686], [10.345, 8.205, 8.052], [5.014, 7.481, 9.92], [4.042, 4.777, 2.075], [1.336, 6.271, 8.541], [0.094, 10.294, 5.801], [8.973, 1.502, 5.083], [5.849, 7.108, 2.427], [8.036, 2.967, 1.046]], "Ti": [[0.309, 1.875, 0.753], [4.613, 1.961, 9.275], [4.188, 6.564, 5.062], [2.644, 3.787, 4.841], [4.328, 5.175, 7.845], [6.066, 8.284, 6.691], [1.04, 4.76, 0.665], [7.249, 4.276, 8.949], [1.94, 3.006, 8.343], [3.772, 1.815, 2.091]], "Zr": [[6.981, 0.951, 7.481], [2.322, 9.232, 9.292], [0.079, 7.701, 0.432], [8.147, 5.869, 0.592], [10.109, 4.348, 3.635], [6.182, 0.072, 1.026], [0.846, 7.718, 3.56], [9.822, 2.001, 9.026], [4.014, 9.556, 3.804]]}}, "structure_relaxed_by_dft": {"cubic_cell_side_angstrom": 10.878, "positions_angstrom": {"Nb": [[7.642, 8.37, 9.694], [7.875, 6.694, 4.354], [3.195, 0.694, 6.625], [9.145, 9.874, 2.976]], "O": [[2.163, 1.072, 1.337], [3.613, 5.092, 3.611], [10.162, 5.697, 0.881], [0.912, 3.358, 10.249], [9.299, 2.282, 0.293], [6.432, 2.393, 9.005], [2.731, 4.507, 1.111], [1.55, 9.44, 0.476], [8.795, 3.662, 8.488], [2.148, 9.709, 2.973], [9.886, 2.753, 4.666], [8.237, 4.938, 4.528], [8.645, 0.631, 8.546], [1.092, 4.567, 4.525], [5.977, 7.918, 8.707], [3.752, 4.94, 5.946], [8.487, 3.988, 2.121], [7.248, 3.967, 0.041], [1.116, 6.162, 10.153], [3.957, 8.707, 10.264], [2.304, 7.59, 8.348], [8.917, 7.83, 0.094], [8.658, 0.656, 3.744], [4.582, 6.912, 6.839], [4.336, 6.088, 9.516], [3.903, 3.586, 8.917], [3.121, 9.98, 7.622], [4.168, 0.202, 5.141], [4.92, 1.07, 7.619], [7.466, 6.792, 2.242], [1.337, 6.785, 1.929], [10.798, 9.452, 4.466], [2.83, 7.651, 4.413], [0.376, 2.477, 7.709], [0.306, 3.486, 1.934], [5.335, 8.778, 2.317], [1.515, 0.244, 5.802], [2.703, 2.645, 6.456], [6.665, 9.89, 6.994], [7.621, 1.867, 5.891], [7.046, 1.623, 1.438], [0.178, 9.257, 7.026], [4.829, 3.397, 1.9], [6.168, 7.509, 0.25], [5.083, 8.552, 5.162], [9.795, 0.469, 6.038], [10.846, 0.257, 1.998], [0.296, 0.875, 10.21], [10.453, 8.596, 2.182], [2.708, 1.379, 8.766], [4.692, 1.135, 0.067], [6.896, 10.003, 10.129], [4.787, 6.11, 1.557], [4.694, 0.353, 2.568], [6.005, 4.729, 7.663], [5.806, 6.637, 3.825], [7.342, 7.133, 6.085], [2.035, 4.969, 7.959], [10.804, 6.696, 7.811], [10.036, 6.522, 3.972], [3.001, 2.457, 3.586], [8.788, 8.465, 8.204], [0.196, 8.692, 9.48], [7.9, 9.942, 1.658], [7.737, 6.035, 9.567], [8.282, 8.643, 4.034]], "Si": [[1.475, 10.479, 1.719], [10.383, 8.25, 8.065], [4.956, 7.482, 9.958], [4.003, 4.797, 2.061], [1.359, 6.296, 8.54], [0.131, 10.32, 5.806], [8.972, 1.514, 5.089], [5.846, 7.222, 2.122], [7.961, 2.87, 1.061]], "Ti": [[0.25, 1.818, 0.823], [4.597, 1.954, 9.269], [4.222, 6.573, 4.994], [2.655, 3.816, 4.83], [4.305, 5.215, 7.832], [6.019, 8.257, 6.715], [1.009, 4.681, 0.622], [7.228, 4.251, 8.962], [1.951, 3.017, 8.281], [3.794, 1.876, 2.072]], "Zr": [[6.994, 0.92, 7.501], [2.31, 9.318, 9.288], [0.127, 7.685, 0.477], [8.218, 5.759, 0.646], [10.086, 4.369, 3.611], [6.125, 10.794, 1.044], [0.844, 7.667, 3.605], [9.869, 2.009, 9.047], [4.046, 9.59, 3.803]]}}, "run_times": ["melt and quench on the learned potential PET-MAD-S 1.6 (with VASP's single points, to correct its pressure), 6 runs (98 to 102 atoms): 8,837 to 13,035 s each on 4 vCPUs (AMD EPYC).", "r²SCAN+rVV10 relaxation in VASP, 6 runs (98 to 102 atoms): 673 to 1,395 s each on 16 vCPUs (AMD EPYC).", "r²SCAN response to a field in VASP, 4 runs (98 to 102 atoms): 2,240 to 3,496 s each on 16 vCPUs (AMD EPYC).", "r²SCAN+rVV10 force constants in VASP, 4 runs (98 to 102 atoms): 668 to 1,092 s each on 16 vCPUs (AMD EPYC, Intel Xeon).", "r²SCAN+rVV10 elastic constants in VASP, 6 runs (98 to 102 atoms): 707 to 1,842 s each on 16 vCPUs (AMD EPYC).", "HSE06 levels in VASP, 4 runs (98 to 102 atoms): 132 to 309 s each on 16 vCPUs (AMD EPYC).", "r²SCAN optical spectrum in VASP, 4 runs (98 to 102 atoms): 646 to 1,004 s each on 16 vCPUs (AMD EPYC).", "r²SCAN response to a field in VASP (again, by damped steps, as the Born charges had missed their sum rule) (98 atoms): 5,929 s on 16 vCPUs (AMD EPYC)."]}